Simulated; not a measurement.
{"formula": "Cs3AcBi2Te6", "space_group": "C2/m", "property": "orbital make-up of the electronic states", "method": {"name": "r²SCAN+rVV10, with Löwdin's projections of the states", "program": "our DFT code", "known_error": "In our tests on 61 crystals, our DFT code and VASP agreed within 0.05 eV on a centre and 1 point on a share nine times in ten, but another choice of orbitals often changes a share by 10 to 60% of itself, and typically moves a centre by 0.1 eV, or by 0.3 for an early metal's d and 0.7 for a metal's p."}, "notes": ["Our DFT code projects the states on free atoms' orbitals, made orthogonal by Löwdin's method, and our own script averages over energy, so counts and shares are approximate.", "A shell's centre is the mean energy of the middle 80% of its filled states, over all its element's atoms, and its marks are the means around their 10% and 90% points. Its count includes its share of the bonds, so a formally empty shell has one too.", "The shares of the highest filled and the lowest empty state are means over any states that are degenerate with them. Those within 0.3 eV can differ, since a flatter band nearby can outweigh that state.", "The rest of the states lies in shells that aren't named, such as most elements' outer s, or in no orbital, as between the atoms. Most metals' empty p shells aren't projected on, so their neighbours' counts and shares take in part of that weight.", "The empty d shell of Cs isn't projected on, so the other atoms' shares take in part of that weight.", "The d shell of Ac is wide enough to take in part of the neighbours' states, so its weight in the filled states can be too high.", "The f shell of Ac is empty in the free atom, so its count is mixed in from other states, and its weight in the filled states depends much on the projection.", "These states are calculated without spin–orbit coupling, which would split Bi 6p, Cs 5p and Te 5p.", "The remaining notes are on the crystal's structure and ground state.", "Without spin–orbit coupling, the gap in r²SCAN+rVV10 of a compound of Pb, Bi or Po can be far wider than the real one, as it is in PbTe and Bi₂Te₃.", "With spin–orbit coupling a gap in r²SCAN+rVV10 is usually too narrow, so it needn't be nearer the real one than the gap without."], "values": {"filled_shells": {"Cs 5p": {"electrons_per_atom": 6.0, "centre_eV": -8.26, "lower_mark_eV": -8.7, "upper_mark_eV": -8.0}, "Bi 6s": {"electrons_per_atom": 2.0, "centre_eV": -10.0, "lower_mark_eV": -11.6, "upper_mark_eV": -3.7}, "Bi 6p": {"electrons_per_atom": 2.4, "centre_eV": null, "lower_mark_eV": null, "upper_mark_eV": -1.6}, "Ac 6d": {"electrons_per_atom": 1.8, "centre_eV": null, "lower_mark_eV": null, "upper_mark_eV": -0.4}, "Ac 5f": {"electrons_per_atom": 0.4, "centre_eV": -2.31, "lower_mark_eV": -9.7, "upper_mark_eV": -0.1}, "Te 5s": {"electrons_per_atom": 1.8, "centre_eV": -9.58, "lower_mark_eV": -10.8, "upper_mark_eV": -7.8}, "Te 5p": {"electrons_per_atom": 4.7, "centre_eV": -1.02, "lower_mark_eV": -2.9, "upper_mark_eV": -0.2}}, "shares_within_0.3_eV_of_the_valence_band_top_percent": {"Te 5p": 88, "Bi 6s": 4, "Ac 6d": 2, "Ac 5f": 2, "Bi 6p": 1, "the rest": 3}, "shares_within_0.3_eV_of_the_conduction_band_bottom_percent": {"Bi 6p": 51, "Te 5p": 23, "Te 5s": 8, "Ac 6d": 4, "Ac 5f": 2, "the rest": 13}, "shares_of_the_highest_filled_state_percent": {"Te 5p": 87, "Bi 6s": 5, "Ac 5f": 3, "Ac 6d": 2, "Bi 6p": 1, "the rest": 2}, "shares_of_the_lowest_empty_state_percent": {"Bi 6p": 50, "Te 5p": 22, "Te 5s": 10, "Ac 5f": 2, "the rest": 16}}, "structure": {"cell": {"a": 8.106, "b": 14.039, "c": 9.3, "beta": 106.94}, "sites": [["Cs", "2a", 0, 0, 0], ["Cs", "4g", 0, 0.3384, 0], ["Bi", "4h", 0, 0.1671, 0.5], ["Ac", "2d", 0, 0.5, 0.5], ["Te", "4i", 0.217, 0, 0.6965], ["Te", "8j", 0.2409, 0.3258, 0.6991]], "relaxed_in": "r²SCAN+rVV10", "starting_structure": "a calculated one from the Alexandria database"}, "ground_state": {"method": "r²SCAN+rVV10", "program": "our DFT code", "energy_above_hull_meV_per_atom": 10, "magnetic_order": "none"}, "notes_on_the_results": {"notes": ["Part of Bi 6p lies far down, among the s bands, which pull its lower mark down to −7.7 eV, and can pull its centre too, which comes out at −2.74 eV, so neither is given as a value.", "Part of Ac 6d lies far down, among the s bands, which pull its lower mark down to −9.9 eV, and can pull its centre too, which comes out at −2.36 eV, so neither is given as a value.", "Energies are from the valence-band top, and states are counted down to −12 eV, or −17 for Cs 5p, Bi 6s, Bi 6p, Ac 6d, Te 5s and Te 5p. A shell may have gaps between its marks, so its centre is a mean and needn't be a level. Weight in a distant band can pull a mark far out, and the centre too.", "The highest energy at which Cs 5p holds most of the states is −7.69 eV, with no empty range between that and the next filled states."]}, "run_times": {"this_property": ["Our DFT code, r²SCAN+rVV10 single point with density of states (12 atoms, 48 k-points, 448-point k-mesh for the density of states): 99 s on 16 vCPUs (Intel Xeon)."]}}